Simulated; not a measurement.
{"formula": "KNaRuF6", "space_group": "P-31c", "property": "band gap", "method": {"name": "HSE06, without phonons or spin–orbit coupling", "program": "dft", "known_error": "In our one test on a magnet of a 4d or 5d metal HSE06's gap was about 2 eV wider than the measured one, and in 44 magnetic insulators of 3d metals it missed by 0.7 eV on average."}, "notes": ["The remaining notes are on the crystal's structure and ground state.", "r²SCAN can choose the wrong magnetic order, or give one to a crystal that really has none."], "caution": "The crystal's structure or ground state is in some doubt; see the notes after the results.", "values": {"band_gap_eV": 2.49, "gap_type": "direct", "valence_top_at": "M", "conduction_bottom_at": "M", "least_direct_gap_eV": 2.49}, "structure": {"cell": {"a": 5.656, "c": 10.941}, "sites": [["K", "2b", 0, 0, 0], ["Na", "2c", "1/3", "2/3", 0.25], ["Ru", "2d", "2/3", "1/3", 0.25], ["F", "12i", 0.0487, 0.391, 0.6496]], "relaxed_in": "r²SCAN", "starting_structure": "a calculated one from the Alexandria database"}, "ground_state": {"method": "r²SCAN", "program": "dft", "energy_above_hull_meV_per_atom": 21, "band_gap_eV": 0.66, "magnetic_order": "ferromagnetic", "kind_of_order_is_decided_in_this_method": false}, "notes_on_the_results": {"notes": ["Both edges belong to the minority spin.", "The remaining notes are on the crystal's structure and ground state.", "The magnetic order is undecided, since the lowest states are too close to rank with confidence.", "A distortion to a lower symmetry strains the crystal by up to 0.8% and shifts atoms by up to 0.03 Å, which is averaged out in the structure that is given.", "The ground state leaves out spin–orbit coupling, which is strong on Ru, and can change or remove the moments, and with them the order and any gap."]}, "run_times": {"this_property": ["HSE06 single point with band energies (18 atoms, 30 k-points, bands at 5 k-points, spin-polarised): 71 s on 16 vCPUs (Intel Xeon)."]}}